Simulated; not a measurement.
{"formula": "NaLi2PuBi2", "space_group": "P-3m1", "property": "electric field gradients and quadrupole couplings", "method": {"name": "r²SCAN+rVV10", "program": "dft", "known_error": "In our tests on 74 crystals, none a known magnet or with a U, 83 quadrupole couplings lay typically 10% from the measured ones, but small ones can be far off, and in four salts with nearly degenerate d orbitals Fe's Mössbauer splittings were mostly 1.6 to 3 times too large."}, "notes": ["The gradients are for atoms at rest. Vzz is the tensor's principal value of largest size. A coupling is the size of eQVzz/h, for the isotope's tabulated quadrupole moment Q (Stone, IAEA, INDC(NDS)-0833, 2021, and for Bi arXiv:2503.19488). The gradients are calculated with harder PAW data than usual, which can change the gradients at elements other than Bi by about a tenth.", "Spin–orbit coupling is left out, which can move the gradients at and beside Pu and Bi. In our tests it moved some heavy elements' by next to nothing, and Bi's in Bi₂Se₃ by over half.", "The gradients are those of the magnetic state, whose order, uneven filling of the orbitals or slight distortion can give a site a gradient or an asymmetry that the structure's symmetry forbids. Where it makes a site's atoms differ, the largest is given. An NQR line leaves out the hyperfine field of that order, which would split it.", "The remaining notes are on the crystal's structure and ground state.", "A partly filled 5f shell has several states in r²SCAN, and a calculation can end in one that is up to 0.1 eV per atom above the lowest, with another gap and another ranking of the magnetic orders. In our tests, r²SCAN's volumes for metals with moments on plutonium ran from 6% too small to 10% too large.", "The ground state's moments on plutonium are the spins alone, without the orbital moments that spin–orbit coupling brings. The real moments on plutonium, and their order, may be quite different, and in many such metals they vanish.", "DFT can miss strong correlation in the 5f bands of plutonium, so the real states at the Fermi level may be quite different.", "r²SCAN+rVV10 can give a metal moments that are too large, or that the real one lacks, and can choose the wrong order."], "caution": "Some of these results are doubtful; see the notes after them.", "structure": {"cell": {"a": 4.768, "c": 7.535}, "sites": [["Na", "1a", 0, 0, 0], ["Li", "2d", "1/3", "2/3", 0.1626], ["Pu", "1b", 0, 0, 0.5], ["Bi", "2d", "1/3", "2/3", 0.7418]], "relaxed_in": "r²SCAN+rVV10", "starting_structure": "a calculated one from the Alexandria database"}, "values": {"sites": {"Na": {"Vzz_1e21_V_per_m2": -0.15, "asymmetry": 0.07, "isotope": "23Na", "quadrupole_coupling_size_MHz": 0.377, "highest_NQR_line_MHz": 0.189}, "Li": {"Vzz_1e21_V_per_m2": 0.04, "asymmetry": 0.0, "isotope": "7Li", "quadrupole_coupling_size_MHz": 0.042, "highest_NQR_line_MHz": 0.021}, "Pu": {"Vzz_1e21_V_per_m2": null}, "Bi": {"Vzz_1e21_V_per_m2": 11.2, "asymmetry": 0.09, "Vzz_axis": "along c (towards a neighbouring Li)", "isotope": "209Bi", "quadrupole_coupling_size_MHz": 115, "highest_NQR_line_MHz": 19.1}}}, "ground_state": {"method": "r²SCAN+rVV10", "program": "dft", "energy_above_hull_meV_per_atom": 0, "magnetic_order": "antiferromagnetic"}, "notes_on_the_results": {"notes": ["In 10²¹ V/m², Vzz comes out as −0.95 (asymmetry 0.48) at Pu. That isn't given as a value, since the f shell may be partly filled, and this calculation can't be relied on for which of its orbitals are filled.", "By Löwdin's projections, Bi's p orbital along the axis of Vzz holds 1.39 electrons, and the two across it 1.42 each on average. These counts move charge from anions to cations, so they compare only between sites with like neighbours, and to about 0.03 electron. In our tests an imbalance of under 0.2 electron followed the gradient poorly.", "At Na and Li, a coarser mesh of k-points may change the gradient by up to a quarter, or by 0.04 × 10²¹ V/m² where it is small.", "The remaining notes are on the crystal's structure and ground state.", "The ground state's bands, in r²SCAN+rVV10, touch or overlap only slightly, and that functional can close a real gap.", "Spin–orbit coupling takes the ground state's density of states at the Fermi level from 0.11 to 0.57 per eV per atom. So large a change may come from a sharp peak, and is then unreliable."]}, "run_times": {"this_property": ["r²SCAN+rVV10 single point with electric field gradients, 2 runs (12 atoms, spin-polarised, 800 eV cutoff): 12 min (288 k-points) and 19 min (616 k-points) on 16 vCPUs (Intel Xeon).", "r²SCAN+rVV10 single point (12 atoms, 288 k-points, spin-polarised): 4.2 min on 16 vCPUs (Intel Xeon).", "Together these used 9.4 vCPU-hours."]}}